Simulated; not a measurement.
{"formula": "Cs2WBr2F4", "space_group": "I4/mmm", "property": "magnetocrystalline anisotropy and orbital moments", "method": {"name": "r²SCAN with spin–orbit coupling", "program": "dft", "known_error": "Our tests hardly cover such a crystal, and so don't give its error."}, "notes": ["These values belong to the calculated collinear order, which may well not be the real one, and another order would have others.", "In the calculated order, spins are opposed in all of the W–W pairs at 6.68 Å and in none at 7.14 Å. The real crystal's pattern can be another.", "With 4d and 5d ions we have set three insulators against measurements, whose sizes are uncertain by a factor of two or three. For SrRu₂O₆ and NaOsO₃ r²SCAN gave the measured easy axis, but a smaller size, by up to about five times, or fifteen with canting left out. For (NH₄)₂ReF₆, with rubidium standing in for its ammonium, it gave about twice the size that a powder's susceptibility suggests, and the other sign.", "The finest k-mesh has 64 points, with a smearing of 0.05 eV.", "The anisotropy is for 0 K, and includes the dipolar energy.", "The remaining notes are on the crystal's structure and ground state.", "The magnetic orders were compared without spin–orbit coupling, which is strong on W, and can change which is lowest.", "r²SCAN+U+rVV10 can choose the wrong magnetic order, or give one to a crystal that really has none."], "caution": "Some of these results are doubtful; see the notes after them.", "values": {"anisotropy_constant_MJ_per_m3": -18.4, "anisotropy_energy_meV_per_magnetic_atom": -26, "easy_plane_at_right_angles_to": "c", "direction_is_clear_of_the_known_error": null}, "structure": {"cell": {"a": 7.135, "c": 8.743}, "sites": [["Cs", "4d", 0, 0.5, 0.25], ["W", "2a", 0, 0, 0], ["Br", "4e", 0, 0, 0.2956], ["F", "8h", 0.1935, 0.1935, 0]], "relaxed_in": "r²SCAN+U+rVV10 (U = 3 eV on W)", "starting_structure": "a calculated one from the Alexandria database"}, "ground_state": {"method": "r²SCAN+U+rVV10", "program": "dft", "energy_above_hull_meV_per_atom": 0, "magnetic_order": "antiferromagnetic"}, "notes_on_the_results": {"notes": ["Its anisotropy is larger than any that has been measured without f electrons, so it is probably much too high.", "These values may be far off, even in sign, since it is an insulator whose W has 2 of one spin's d orbitals, and none of the other's, over 80% full.", "The anisotropy is from self-consistent runs with spin–orbit coupling, since second variation fails for it. In r²SCAN, without the coupling, the spin moments within atomic spheres are W ±0.86, F ±0.04 μB. This calculation leaves out the U, so its moments and gap differ from the ground state's. Without spin–orbit coupling, and on a rough k-mesh, the gap is about 1.2 eV. With the coupling, the narrowest in the self-consistent runs is 0.99 eV.", "The spins come out lying in the plane at right angles to c. Along c they cost 25.56 meV per magnetic atom more, so K = −18.40 MJ/m³.", "No orbital moments are given, since they come from second variation, which fails for this crystal.", "The remaining notes are on the crystal's structure and ground state.", "The gap in r²SCAN+U+rVV10 may be too narrow, but a U on Mo or W can also open a gap in a crystal that is really a metal."]}, "run_times": {"this_property": ["r²SCAN single point with force-theorem magnetic anisotropy, stopped by an error (18 atoms, 32 k-points, spin-polarised): 34 s on 16 vCPUs (Intel Xeon).", "r²SCAN single point (18 atoms, 32 k-points, spin-polarised): 41 s on 4 vCPUs (Intel Xeon).", "pymatgen, Ewald sums of magnetic dipoles: 1 s on 4 vCPUs (AMD EPYC).", "r²SCAN+SOC single point, 6 runs (18 atoms): from 66 s (32 k-points) to 2.4 min (64 k-points) on 16 vCPUs (Intel Xeon), summing to 11 min.", "Together these used 3.0 vCPU-hours."]}}